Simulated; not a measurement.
{"formula": "KHgBrF2", "space_group": "P2_1/m", "property": "relaxed structure and formation energy", "method": {"name": "r²SCAN+rVV10", "program": "dft"}, "notes": ["The values with spin–orbit coupling rest on a further run, with no atom moved. All the others leave it out.", "The hull is built from a list of measured and predicted phases of these elements, in the same method. Most of those were relaxed by a learned potential and then loosely by DFT, which in a few left the potential's cell as it was.", "A label such as F1 counts that element's sites, in the structure's order.", "The formation energy is relative to bcc K, solid Hg, solid Br₂ and F₂ molecules.", "Our list of phases has no other structure of this formula, so none was compared.", "The gap of a halide in r²SCAN+rVV10 is typically 25 to 35% too narrow, by our tests."], "structure": {"cell": {"a": 6.326, "b": 4.493, "c": 8.05, "beta": 100.14}, "sites": [["K", "2e", 0.1984, 0.25, 0.4096], ["Hg", "2e", 0.189, 0.25, 0.9096], ["Br", "2e", 0.5356, 0.25, 0.7984], ["F", "2e", 0.9791, 0.25, 0.647], ["F", "2e", 0.986, 0.25, 0.0993]], "relaxed_in": "r²SCAN+rVV10", "before_relaxation": {"source": "a calculated one from the Alexandria database", "space_group": "P2_1/m", "cell": {"a": 6.655, "b": 4.81, "c": 8.153, "beta": 95.45}, "sites": [["K", "2e", 0.1848, 0.25, 0.3958], ["Hg", "2e", 0.1722, 0.25, 0.8929], ["Br", "2e", 0.5045, 0.25, 0.7734], ["F", "2e", 0.9625, 0.25, 0.6464], ["F", "2e", 0.9765, 0.25, 0.0926]]}}, "values": {"formation_energy_eV_per_atom": -1.839, "energy_above_hull_meV_per_atom": 32, "cohesive_energy_eV_per_atom": 2.82, "band_gap_eV": 2.72, "gap_is_direct": false, "least_direct_gap_eV": 2.76, "density_g_per_cm3": 5.27, "volume_Å3_per_atom": 22.52, "magnetic_order": "none", "formation_energy_with_spin_orbit_eV_per_atom": -1.83, "band_gap_with_spin_orbit_eV": 2.66, "least_direct_gap_with_spin_orbit_eV": 2.7, "dimensions_of_bonding": 3, "is_polar": false, "nearest_neighbours_Å": {"Hg–F": 2.16, "Hg–Br": 2.51, "K–F": 2.52}, "neighbours": {"K": "4 F (2 at 2.52, 1 at 2.55 and 1 at 2.62 Å) and 3 Br (2 at 3.42 and 1 at 3.46 Å)", "Hg": "4 F (1 at 2.16, 1 at 2.29 and 2 at 2.50 Å) and 1 Br at 2.51 Å", "Br": "1 Hg at 2.51 Å and 3 K (2 at 3.42 and 1 at 3.46 Å)", "F1": "1 Hg at 2.29 Å and 3 K (2 at 2.52 and 1 at 2.55 Å)", "F2": "3 Hg (1 at 2.16 and 2 at 2.50 Å) and 1 K at 2.62 Å"}, "shortest_distances_of_other_pairs_Å": {"Hg–Hg": 3.76, "K–K": 3.84, "K–Hg": 3.93}, "lowest_mixture_of_other_formulas": [{"formula": "K2HgF4", "space_group": "Pbam", "share_of_atoms": 0.7, "formation_energy_eV_per_atom": -2.44, "structure_is_by_analogy": true}, {"formula": "HgBr2", "space_group": "Cmc2_1", "share_of_atoms": 0.3, "formation_energy_eV_per_atom": -0.542, "structure_is_from": "the Materials Project"}], "energy_above_that_mixture_meV_per_atom": 32}, "notes_on_the_results": {"notes": ["DFT reaches this structure both by itself and after a learned potential has taken the relaxation's first steps. No distortion of lower symmetry was looked for, except any that an order of spins or orbitals brings, so the crystal may be unstable against one.", "Through its 1 Br and 4 F, Hg shares edges with 2 Hg, and corners with 2 Hg (Hg–F–Hg 128°). That count leaves out K.", "No moments survive from a start with parallel spins.", "The band gap is indirect, from the zone-boundary point k = (0, 0, 0.5) to Γ. The least direct gap lies at Γ. Here k is in the reciprocal axes of the conventional cell."], "on_the_method": {"known_error": "On compounds with a large volume per atom in our tests, it missed measured formation enthalpies by 0.06 eV per atom and volumes by 1.7% on average. Its competing phases and elements may have used any of our builds. Put on one zero, their energies agreed within 0.13 meV per atom in nine of ten, but about one magnetic run in fifty ended in another state."}}, "run_times": {"relaxation_and_ground_state": ["The learned potential PET-MAD, first guess at the structure, which DFT may not use (10 atoms): 19 s on 4 vCPUs (AMD EPYC).", "r²SCAN+rVV10 single point, 3 runs (10 atoms): from 8 s (32 k-points) to 22 s (40 k-points, spin-polarised) on 4 vCPUs (Intel Xeon), summing to 52 s.", "r²SCAN+rVV10 single point (10 atoms, 180 k-points): 13 s on 16 vCPUs (Intel Xeon).", "r²SCAN+rVV10 relaxation (10 atoms, 48 k-points, 8 steps): 6 s on 16 vCPUs (AMD EPYC).", "r²SCAN+rVV10 relaxation, 2 runs (10 atoms): 12 s (32 k-points, 2 steps) and 26 s (24 k-points, 8 steps) on 4 vCPUs (Intel Xeon).", "r²SCAN+rVV10 single point with band energies (10 atoms, 50 k-points, bands at 109 k-points): 11 s on 16 vCPUs (Intel Xeon).", "r²SCAN+rVV10 single point with band energies, 2 runs (10 atoms, 50 k-points): 14 s (bands at 17 k-points) and 15 s (bands at 38 k-points) on 4 vCPUs (Intel Xeon).", "r²SCAN+rVV10+SOC single point with band energies (10 atoms, 32 k-points, bands at 13 k-points): 17 s on 16 vCPUs (Intel Xeon).", "Together these used 22 vCPU-minutes."]}}